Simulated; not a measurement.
{"fragment": "COH", "formula": "CHO", "face": "tetragonal WSi₂(112)", "about": "Part of a network of reactions for the thermal atomic layer deposition of WSi2 on itself. The slab was cut from the crystal at rev-vdW-DF2's lattice (a = 3.226, c = 7.858 Å), and is 8.4 Å thick, with its lowest 57% of atoms held and Si outermost. In rev-vdW-DF2 it had the lowest surface energy of 19 endings of 9 low-index faces that aren't polar, each in its smallest cell, at chemical potentials midway between those of the film's equilibria with its two neighbouring solids. In rev-vdW-DF2's tests of this slab with Cl, CO and an adatom, a finer k-mesh than the energies' moved an energy of adsorption by up to 0.005 eV (0.3%), a wider cell (where the site was the same) by 0.04 eV (2.4%), and more held layers by 0.09 eV (5.5%), where the percentages are of those energies' mean size. Its outer atoms shift off their symmetric places, in patterns that lie within 0.02 eV a cell of one another. The film is taken to be this form of the crystal, though it may grow in another, or be amorphous.", "method": "Plane-wave PAW DFT. rev-vdW-DF2 made the structures and vibrations, from starts that learned potentials proposed, and r²SCAN+rVV10, optB88-vdW and RPBE are single points on those structures. optB88-vdW is close kin to rev-vdW-DF2, so their agreement shows little, and RPBE has no dispersion, so it binds large fragments too weakly. A star marks what is adsorbed. Each fragment is alone in its cell on a clean face, where a film that grows is crowded and rough. Energies are electronic, with no zero-point energy unless they say so. The slab is W24Si60, with its lowest 48 atoms held, in a cell of 1.24 nm² by 25 Å, with a dipole correction. Its k-mesh is 2×2 shifted for structures and 3×3 for energies, which are extrapolated from a Gaussian smearing of 0.2 eV. Each energy had a search for lower electronic states. rev-vdW-DF2's also tested for a magnet, and the other methods have spin only where it found one. Free molecules and solids were relaxed in rev-vdW-DF2 too, in cells and meshes of their own, and each method has one cutoff for them and the slab. Atoms count as bonded within 1.22 times the sum of their covalent radii plus 0.1 Å, and hollows of different stacking aren't told apart. Wavenumbers are with the slab held still, so by the reduced mass the stretch of a bond to one of its atoms is too low, by up to about half where that atom is much the lighter.", "search": "The learned potential PET-MAD relaxed 40 starts, which were made by docking it at random sites. It then tried 16 changes to the lowest. Another learned potential relaxed 96 more starts. DFT relaxed 4 of the proposed structures.", "known_errors": ["Against 9 binding energies of H, O and small molecules on Ru, Rh and Ir, derived from measurements, the mean absolute error was 0.33 eV (29% of the mean size) in rev-vdW-DF2, 0.49 (43%) in r²SCAN+rVV10, 0.33 (29%) in optB88-vdW and 0.29 (25%) in RPBE. In rev-vdW-DF2, all of them were too strong. RPBE's error is mostly that of NH₃ and two alkanes, which it binds too weakly or not at all. In rev-vdW-DF2, 7 differences between them of over 0.2 eV (0.61 on average) were 25% off, and 100% had the right sign. So rev-vdW-DF2 missed our pass mark (0.2 eV and 25%, with differences under 50% off and 85% right in sign). Trends between faces are barely tested. No measured case had a halogen, a precursor or a large ligand, or was on Mo or a compound.", "A random 75 early fragments were searched again, about three times as hard and from another seed. In rev-vdW-DF2 that found a state over 0.1 eV lower (3% of a mean formation energy) in 6 of them, by at most 0.8 eV. The larger ones among them had had about 50 to 65 starts on PET-MAD, where later ones have 112."], "first_starts_that_became_something_else_on_PET-MAD": {"CO* + H*": 1}, "formation_energy_eV": {"reaction": "CH4(g) + H2O(g) → COH* + 2.5 H2(g)", "rev-vdW-DF2": 1.87, "r²SCAN+rVV10": 2.05, "optB88-vdW": 1.84, "RPBE": 2.46, "range": "0.62 eV, 30% of their mean size (0.21 eV without RPBE)", "signs": "agree"}, "in_rev-vdW-DF2": {"bonded": "C to 2 Si and 1 W", "bonds_to_the_slab_Å": {"C1–Si(s)": [1.86, 1.87], "C1–W(s)": [2.31]}, "own_bonds_Å": {"C1–O2": 1.39, "O2–H3": 0.98}, "bader_charge_e": -1.53, "bader_charges_e": {"C1": -1.04, "O2": -1.04, "H3": 0.55}, "work_function_eV": {"clean": 4.63, "with_it": 4.65}, "d_band_centre_of_the_bonded_atoms_when_clean_eV": -0.31, "largest_move_of_a_slab_atom_Å": 0.49, "wavenumbers_cm-1": "135 193 262 365 383 657 1049 1248 3580", "poses_and_their_eV_above_it_on_the_structures_mesh": [["C to 2 Si and 1 W", 0.0], ["C to 2 Si and 1 W", 0.04]], "structure_Å": "C1 0.00 0.00 0.61; O2 -0.36 -0.29 1.92; H3 -1.29 -0.58 1.94; W(s) -0.08 -1.45 -1.18; Si(s) -1.04 1.07 -0.51; Si(s) 1.80 0.08 0.10"}, "run_times": ["a search for a fragment's poses with the learned potential PET-MAD (87 atoms): 237 s on 16 vCPUs (AMD EPYC).", "relaxations with a learned potential, and not DFT (87 atoms): 13 s on one shared H100.", "rev-vdW-DF2 relaxation of a slab, 5 runs (84 to 87 atoms): 26 to 126 s each on 16 vCPUs (AMD EPYC).", "rev-vdW-DF2 single point on a slab, with a search for lower electronic states, 3 runs (84 to 87 atoms): 16 to 247 s each on 16 vCPUs (AMD EPYC).", "r²SCAN+rVV10 single point on a slab, with a search for lower electronic states, 2 runs (84 to 87 atoms): 82 to 125 s each on 16 vCPUs (AMD EPYC).", "optB88-vdW single point on a slab, with a search for lower electronic states, 2 runs (84 to 87 atoms): 29 to 36 s each on 16 vCPUs (AMD EPYC).", "RPBE single point on a slab, with a search for lower electronic states, 2 runs (84 to 87 atoms): 19 to 49 s each on 16 vCPUs (AMD EPYC).", "rev-vdW-DF2 force constants of an adsorbate by finite differences in the DFT code (87 atoms): 360 s on 16 vCPUs (AMD EPYC)."]}